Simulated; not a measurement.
{"formula": "RuSb2", "space_group": "Pnnm", "property": "relaxed structure and ground state", "method": {"name": "PBEsol", "program": "dft", "in_general": "The crystal is relaxed with density functional theory in a plane-wave PAW code, using PBEsol, a GGA functional, with spin. DFT starts from a learned potential's guess (PET-MAD or PET-OMat) where that lies near the starting structure, and from the starting structure too where the guess goes far. A few collinear magnetic orders are tried wherever a moment survives, and the relaxation keeps the starting symmetry unless such an order lowers it. All this is at 0 K, for perfectly ordered crystals, without zero-point energy, spin–orbit coupling, a Hubbard U or long-range dispersion forces."}, "structure": {"cell": {"a": 5.956, "b": 6.664, "c": 3.176}, "sites": [["Ru", "2a", 0, 0, 0], ["Sb", "4g", 0.1821, 0.3573, 0]], "relaxed_in": "PBEsol", "starting_structure": "a measured one from the Crystallography Open Database", "before_relaxation": {"space_group": "Pnnm", "cell": {"a": 5.951, "b": 6.674, "c": 3.179}, "sites": [["Ru", "2a", 0, 0, 0], ["Sb", "4g", 0.1812, 0.359, 0]]}}, "values": {"volume_Å3_per_atom": 21.01, "density_g_per_cm3": 9.08, "formation_energy_eV_per_atom": -0.257, "band_gap_eV": 0.0, "magnetic_order": "none"}, "measured": ["Measured at an unlisted temperature: a = 5.951 Å, b = 6.674 Å and c = 3.179 Å (Acta Chemica Scandinavica A 31, 253, 1977; COD 9009915). The relaxed volume is 0.2% smaller. In the measured cell, the relaxed fractional coordinates put every atom within 0.02 Å of its measured place."], "notes_on_the_results": {"notes": ["Relaxed RuSb₂: space group Pnnm, 6 atoms in the primitive cell, 21.01 Å³ per atom, 9.08 g/cm³", "Neighbours: Ru has 6 Sb (2 at 2.62 and 4 at 2.65 Å) and 2 Ru at 3.18 Å. Sb has 3 Ru (1 at 2.62 and 2 at 2.65 Å) and 3 Sb (1 at 2.88 and 2 at 3.18 Å).", "Formation energy: −0.257 eV per atom, from hcp Ru (space group P6_3/mmc) and rhombohedral Sb (space group R-3m).", "Magnetism: no moments. No lower state came from starting with parallel spins.", "Band gap (PBEsol): none, or under 0.05 eV, as the valence and conduction bands touch or nearly do. The density of states at the Fermi level, averaged over about 0.1 eV, is 0.04 per eV per atom."]}, "run_times": {"this_calculation": ["PBEsol single point, 6 runs (6 atoms): from 3 s (270 k-points, light settings) to 25 s (270 k-points, spin-polarised, light settings) on 4 vCPUs, summing to 55 s.", "PBEsol relaxation (6 atoms, 160 k-points, 8 steps): 23 s on 4 vCPUs (AMD EPYC).", "PBEsol single point with band energies, 3 runs (6 atoms, 360 k-points): from 10 s (bands at 14 k-points) to 14 s (bands at 294 k-points) on 4 vCPUs, summing to 37 s.", "PBEsol single point with band energies (6 atoms, 360 k-points, bands at 970 k-points): 26 s on 16 vCPUs (Intel Xeon).", "Together these used 15 vCPU-minutes."]}}